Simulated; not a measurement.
{"material": "TiIr on c-BN(110)", "family": "contacts to nitride semiconductors", "design": {"semiconductor": "c-BN", "face": "(110)", "contact": "TiIr"}, "name": "TiIr on c-BN(110)", "semiconductor": "c-BN", "semiconductor_face": "(110)", "contact": "TiIr", "contact_structure": "relaxed from COD 1523519", "contact_space_group": "P4/mmm", "spin": "none, so any magnetic order is left out", "terminating_element": null, "segregated_element": null, "method": "Periodic cells of alternating semiconductor and contact, each with two interfaces and its own orientation of the contact, which takes the strain. The learned potential PET-MAD chose each cell's endings and arrangement. Our DFT code then relaxed all but the semiconductor's middle in r²SCAN (PAW, 480 eV). A barrier joins r²SCAN's Fermi level to the bulk's HSE06 band edges through the electrostatic potential in that middle, with spin–orbit coupling in the valence edge. It and the interface energy are means of the cell's two interfaces. The interface energy is against the bulk semiconductor and the strained contact, whose strain energy is the learned potential's, at the chemical potentials given, which are in the middle of any range that is left free, and against the pure element for any added atoms. That with no reservoir has each cell at the potentials that favour it least, of those that the two crystals allow. A relaxation has settled once its forces are under 0.12 eV/Å and the next step promises under 0.03 eV, or once they are under 0.35 eV/Å and two steps have gained under 0.03 eV.", "check_against_measurements": {"summary": "This method failed its comparison with measurements on such contacts. Against published electron barriers of 13 contacts on GaN and AlN, it was 1.16 eV off (root mean square), though studies of n-type and p-type layers differ by more than that among themselves. Within one study, the difference between two contacts was 1.00 eV off, which is worse than the 0.42 eV of predicting none. AlGaN₂, BN, most compounds and interface energies are unchecked. That comparison came before the search was made to favour stoichiometric faces, and a rerun of most of its cases was still worse than predicting none. The calculated gaps of GaN and AlN are 3.15 and 5.61 eV, against a measured 3.43 (Liu et al., MRS Proceedings) and 6.02 (Physical Review B 82, 075208, 2010). So these values are this method's, and aren't known to be a real contact's.", "properties": {}}, "notes": ["every interface is clean and at 0 K; the search lets the outer 3 to 4 Å of each crystal mix, which for a reactive metal can take up most or all of the contact, as that may be only 11 Å thick", "the search is short and can miss the lowest arrangement, and the barriers have no image lowering or band bending", "the k-mesh is shifted to leave out the zone's centre, so states at a band's very edge aren't sampled; a negative barrier means that the Fermi level lies in the band, and its size is rough", "VASP supplied the band edges' small steps from the k-mesh to the true extrema, and the spin–orbit shift", "in choosing the cells, any more or less N than a stoichiometric face has was priced at whichever end of the semiconductor's range of chemical potentials favours it least"], "electron_barrier_eV": 3.13, "hole_barrier_eV": 2.65, "hse06_band_gap_eV": 5.78, "interface_energy_J_per_m2": 2.87, "interface_energy_with_no_reservoir_J_per_m2": 3.62, "values_are": "means over the cells", "cells_without_a_result": 0, "barrier_standard_error_eV": 0.19, "barrier_standard_error_is": "from the 0.27 eV by which such a contact's cells usually scatter", "chemical_potentials_against_the_elements_eV": {"B": -1.32, "N": -1.32, "Ti": -0.94, "Ir": -0.94}, "cells": [{"contact_face": "(001)", "contact_strains_percent": [7.0, 0.8], "area_angstrom2": 55.4, "formula": "B96Ir24N96Ti30", "electron_barrier_eV": 3.16, "hole_barrier_eV": 2.62, "interface_energy_J_per_m2": 2.69, "k_mesh": [6, 2, 1], "largest_force_eV_per_angstrom": 0.263, "relaxation_settled": true, "thickest_mixed_layer_angstrom": 0.0, "contact_atoms": 54, "contact_atoms_over_3.6_angstrom_from_the_semiconductors": 38, "structure_from_the_learned_potential": {"lattice_angstrom": [[2.555, 3.613, 0.0], [-10.22, 7.227, 0.0], [-0.449, -0.588, 36.05]], "species": ["Ir", "Ir", "Ir", "Ir", "Ir", "Ir", "Ti", "Ti", "Ti", "Ti", "Ti", "Ti", "N", "N", "N", "B", "B", "N", "B", "N", "N", "B", "B", "B", "N", "B", "N", "B", "B", "B", "N", "N", "B", "N", "B", "N", "N", "N", "B", "B", "N", "N", "N", "B", "B", "N", "B", "B", "N", "B", "B", "N", "B", "B", "N", "B", "N", "N", "N", "B", "B", "N", "B", "N", "N", "B", "B", "B", "N", "N", "B", "N", "N", "N", "N", "N", "N", "N", "B", "B", "B", "B", "B", "B", "N", "N", "N", "N", "N", "N", "B", "B", "B", "B", "B", "B", "N", "N", "N", "N", "N", "N", "B", "B", "B", "B", "B", "B", "N", "N", "N", "N", "N", "N", "B", "B", "B", "B", "B", "B", "N", "N", "N", "N", "N", "N", "B", "B", "B", "B", "B", "B", "N", "N", "N", "N", "N", "N", "B", "B", "B", "B", "B", "B", "N", "N", "N", "B", "B", "N", "N", "B", "N", "B", "B", "B", "N", "N", "N", "B", "N", "B", "B", "N", "N", "B", "B", "B", "B", "B", "B", "B", "N", "N", "N", "B", "B", "N", "N", "N", "N", "B", "N", "B", "N", "N", "B", "B", "N", "B", "N", "B", "B", "B", "B", "N", "N", "B", "N", "B", "B", "N", "N", "N", "Ti", "Ti", "Ti", "Ti", "Ti", "Ti", "Ir", "Ir", "Ir", "Ir", "Ir", "Ir", "Ti", "Ti", "Ti", "Ti", "Ti", "Ti", "Ir", "Ir", "Ir", "Ir", "Ir", "Ir", "Ti", "Ti", "Ti", "Ti", "Ti", "Ti", "Ir", "Ir", "Ir", "Ir", "Ir", "Ir", "Ti", "Ti", "Ti", "Ti", "Ti", "Ti"], "cartesian_positions_angstrom": [[-3.697, 7.019, -13.154], [-3.218, 3.891, -13.158], [-6.632, 6.519, -13.079], [-0.189, 4.587, -12.993], [0.281, 1.611, -12.785], [-6.98, 9.558, -12.852], [-2.243, 5.755, -11.493], [-5.007, 5.211, -11.48], [-1.525, 2.852, -11.311], [-5.165, 8.205, -11.299], [-7.991, 7.681, -11.243], [1.469, 3.463, -11.207], [-5.091, 6.35, -9.66], [-7.718, 6.258, -9.647], [-0.017, 2.706, -9.535], [-6.378, 5.472, -9.582], [-3.763, 5.53, -9.57], [-2.475, 6.326, -9.564], [-6.457, 9.026, -9.54], [-7.714, 9.897, -9.522], [-2.515, 2.651, -9.502], [1.242, 1.886, -9.437], [-1.263, 1.797, -9.437], [-1.231, 5.489, -9.416], [-3.808, 4.536, -8.334], [-5.103, 7.228, -8.347], [-6.371, 4.518, -8.333], [-7.681, 7.184, -8.308], [-5.078, 3.646, -8.329], [-2.545, 3.622, -8.289], [-8.962, 8.088, -8.307], [-6.41, 8.083, -8.301], [-0.008, 3.606, -8.264], [-1.268, 4.496, -8.266], [2.545, 3.584, -8.251], [1.284, 4.471, -8.242], [-5.098, 6.324, -7.063], [-7.67, 6.305, -7.043], [-3.814, 5.436, -7.033], [-6.38, 5.418, -7.036], [-2.539, 6.343, -7.037], [-2.554, 2.715, -7.004], [-0.003, 2.695, -7.002], [-6.386, 9.005, -7.006], [1.277, 1.797, -6.985], [-7.662, 9.913, -7.0], [-1.272, 5.429, -6.982], [-1.282, 1.804, -6.974], [-3.823, 4.533, -5.758], [-5.1, 7.224, -5.761], [-5.1, 3.626, -5.75], [-6.381, 4.523, -5.76], [-7.664, 7.207, -5.743], [-2.551, 3.623, -5.73], [-8.942, 8.112, -5.739], [0.003, 3.611, -5.725], [-6.39, 8.112, -5.74], [-1.271, 4.518, -5.731], [-1.272, 0.89, -5.73], [0.003, -0.015, -5.722], [-3.836, 5.426, -4.469], [-5.116, 6.325, -4.481], [-6.385, 5.414, -4.47], [-2.56, 6.329, -4.475], [-7.663, 6.314, -4.473], [1.279, 1.804, -4.46], [-1.28, 5.43, -4.462], [-6.382, 9.026, -4.461], [-0.002, 2.701, -4.466], [-2.553, 2.709, -4.464], [-1.279, 1.803, -4.462], [-7.662, 9.924, -4.465], [-6.387, 8.13, -3.194], [-3.832, 4.517, -3.194], [-6.387, 4.517, -3.194], [-1.278, 4.517, -3.194], [-8.942, 8.13, -3.194], [-1.278, 0.903, -3.194], [-7.665, 7.227, -3.194], [-5.11, 3.613, -3.194], [-5.11, 7.227, -3.194], [-2.555, 3.613, -3.194], [-10.22, 7.227, -3.194], [0.0, 3.613, -3.194], [-7.665, 6.323, -1.916], [-2.555, 6.323, -1.916], [-5.11, 6.323, -1.916], [-2.555, 2.71, -1.916], [-7.665, 9.936, -1.916], [0.0, 2.71, -1.916], [-6.387, 9.033, -1.916], [-3.832, 5.42, -1.916], [-6.387, 5.42, -1.916], [-1.278, 5.42, -1.916], [1.278, 1.807, -1.916], [-1.278, 1.807, -1.916], [-6.387, 8.13, -0.639], [-3.832, 4.517, -0.639], [-6.387, 4.517, -0.639], [-1.278, 4.517, -0.639], [-8.942, 8.13, -0.639], [-1.278, 0.903, -0.639], [-7.665, 7.227, -0.639], [-5.11, 3.613, -0.639], [-5.11, 7.227, -0.639], [-2.555, 3.613, -0.639], [0.0, 0.0, -0.639], [0.0, 3.613, -0.639], [-7.665, 6.323, 0.639], [-2.555, 6.323, 0.639], [-5.11, 6.323, 0.639], [-2.555, 2.71, 0.639], [-7.665, 9.936, 0.639], [0.0, 2.71, 0.639], [-6.387, 9.033, 0.639], [-3.832, 5.42, 0.639], [-6.387, 5.42, 0.639], [-1.278, 5.42, 0.639], [-8.942, 9.033, 0.639], [-1.278, 1.807, 0.639], [-6.387, 8.13, 1.916], [-3.832, 4.517, 1.916], [-6.387, 4.517, 1.916], [-1.278, 4.517, 1.916], [-8.942, 8.13, 1.916], [-1.278, 0.903, 1.916], [-7.665, 7.227, 1.916], [-5.11, 3.613, 1.916], [-5.11, 7.227, 1.916], [-2.555, 3.613, 1.916], [-10.22, 7.227, 1.916], [0.0, 3.613, 1.916], [-7.665, 6.323, 3.194], [-2.555, 6.323, 3.194], [-5.11, 6.323, 3.194], [-2.555, 2.71, 3.194], [-7.665, 9.936, 3.194], [0.0, 2.71, 3.194], [-6.387, 9.033, 3.194], [-3.832, 5.42, 3.194], [-6.387, 5.42, 3.194], [-1.278, 5.42, 3.194], [1.278, 1.807, 3.194], [-1.278, 1.807, 3.194], [-1.28, 4.514, 4.468], [-6.382, 4.518, 4.464], [-3.832, 4.515, 4.469], [-5.107, 3.613, 4.462], [-5.107, 7.238, 4.461], [-6.387, 8.134, 4.472], [-8.944, 8.128, 4.477], [-0.003, 3.61, 4.463], [-1.28, 0.894, 4.471], [-7.663, 7.233, 4.468], [-2.555, 3.611, 4.463], [0.001, -0.0, 4.467], [-2.554, 6.321, 5.734], [-5.11, 6.334, 5.735], [-0.002, 2.697, 5.742], [-1.283, 5.409, 5.73], [-2.559, 2.691, 5.739], [-6.386, 5.431, 5.73], [-3.834, 5.427, 5.727], [-7.664, 9.941, 5.751], [-7.658, 6.342, 5.756], [-6.38, 9.046, 5.747], [-1.277, 1.789, 5.742], [1.282, 1.802, 5.756], [-5.106, 7.241, 6.99], [-5.111, 3.613, 6.986], [-2.564, 3.602, 6.986], [-0.013, 3.582, 7.011], [-1.283, 4.493, 7.001], [-6.387, 4.524, 7.003], [-3.836, 4.51, 7.0], [-10.219, 7.226, 7.028], [-7.65, 7.243, 7.034], [-6.376, 8.151, 7.035], [1.26, 4.492, 7.037], [-8.937, 8.129, 7.058], [-2.554, 6.283, 8.252], [-1.299, 5.388, 8.257], [-5.101, 6.309, 8.272], [-3.843, 5.415, 8.269], [-2.58, 2.661, 8.3], [-0.03, 2.666, 8.308], [-1.299, 1.761, 8.305], [-6.375, 5.431, 8.293], [-7.657, 9.943, 8.325], [-6.365, 9.07, 8.326], [-7.646, 6.338, 8.333], [1.278, 1.814, 8.34], [-5.07, 7.304, 9.421], [-5.093, 3.605, 9.448], [-2.598, 3.691, 9.444], [-6.349, 4.46, 9.504], [-1.333, 4.484, 9.523], [-0.077, 3.616, 9.543], [-6.32, 8.134, 9.559], [-7.612, 7.342, 9.566], [0.002, 0.055, 9.581], [-3.853, 4.526, 9.544], [1.218, 4.457, 9.65], [-8.936, 8.17, 9.66], [-2.364, 5.264, 11.208], [1.224, 2.791, 11.301], [-1.6, 2.254, 11.248], [-5.373, 4.658, 11.314], [-8.86, 7.057, 11.493], [-6.097, 7.588, 11.486], [-0.566, 4.122, 12.839], [-3.536, 3.396, 12.777], [-4.042, 6.388, 13.003], [-0.247, 1.112, 13.134], [-7.103, 5.721, 13.103], [-7.56, 8.862, 13.226], [-5.14, 4.431, 14.595], [-2.197, 5.119, 14.646], [-8.826, 7.052, 14.726], [-5.766, 7.53, 14.65], [-2.054, 2.357, 14.749], [0.861, 2.999, 14.746], [-4.037, 6.356, 16.13], [-3.703, 3.432, 16.577], [-7.459, 8.817, 16.274], [-7.0, 5.714, 16.086], [-0.738, 4.079, 16.608], [-0.25, 1.053, 16.386], [-5.538, 4.725, 18.073], [-2.625, 5.373, 18.105], [-8.5, 6.872, 17.932], [-5.606, 7.502, 17.978], [-1.998, 2.254, 18.075], [1.113, 2.792, 17.957], [-4.128, 6.446, 19.946], [-3.664, 3.373, 19.779], [-7.426, 8.841, 19.489], [-7.084, 5.89, 19.903], [-0.644, 3.995, 19.611], [-0.16, 0.983, 19.407], [-5.39, 4.614, 21.377], [-2.299, 5.083, 21.348], [-8.921, 7.238, 21.35], [-5.939, 7.805, 21.389], [-1.715, 2.029, 21.35], [1.121, 2.803, 21.334]]}, "structure_relaxed_in_r2scan": {"lattice_angstrom": [[2.555, 3.613, 0.0], [-10.22, 7.227, 0.0], [-0.454, -0.648, 35.949]], "species": ["Ir", "Ir", "Ir", "Ir", "Ir", "Ir", "Ti", "Ti", "Ti", "Ti", "Ti", "Ti", "N", "N", "N", "B", "B", "N", "B", "N", "N", "B", "B", "B", "N", "B", "N", "B", "B", "B", "N", "N", "B", "N", "B", "N", "N", "N", "B", "B", "N", "N", "N", "B", "B", "N", "B", "B", "N", "B", "B", "N", "B", "B", "N", "B", "N", "N", "N", "B", "B", "N", "B", "N", "N", "B", "B", "B", "N", "N", "B", "N", "N", "N", "N", "N", "N", "N", "B", "B", "B", "B", "B", "B", "N", "N", "N", "N", "N", "N", "B", "B", "B", "B", "B", "B", "N", "N", "N", "N", "N", "N", "B", "B", "B", "B", "B", "B", "N", "N", "N", "N", "N", "N", "B", "B", "B", "B", "B", "B", "N", "N", "N", "N", "N", "N", "B", "B", "B", "B", "B", "B", "N", "N", "N", "N", "N", "N", "B", "B", "B", "B", "B", "B", "N", "N", "N", "B", "B", "N", "N", "B", "N", "B", "B", "B", "N", "N", "N", "B", "N", "B", "B", "N", "N", "B", "B", "B", "B", "B", "B", "B", "N", "N", "N", "B", "B", "N", "N", "N", "N", "B", "N", "B", "N", "N", "B", "B", "N", "B", "N", "B", "B", "B", "B", "N", "N", "B", "N", "B", "B", "N", "N", "N", "Ti", "Ti", "Ti", "Ti", "Ti", "Ti", "Ir", "Ir", "Ir", "Ir", "Ir", "Ir", "Ti", "Ti", "Ti", "Ti", "Ti", "Ti", "Ir", "Ir", "Ir", "Ir", "Ir", "Ir", "Ti", "Ti", "Ti", "Ti", "Ti", "Ti", "Ir", "Ir", "Ir", "Ir", "Ir", "Ir", "Ti", "Ti", "Ti", "Ti", "Ti", "Ti"], "cartesian_positions_angstrom": [[-3.594, 7.07, -13.144], [-3.093, 3.989, -13.155], [-6.526, 6.539, -13.056], [-0.067, 4.626, -13.07], [0.413, 1.666, -12.708], [-6.878, 9.57, -12.844], [-2.109, 5.8, -11.473], [-4.933, 5.231, -11.422], [-1.432, 3.017, -11.262], [-5.118, 8.233, -11.251], [-7.872, 7.712, -11.263], [1.573, 3.625, -11.261], [-5.074, 6.383, -9.653], [-7.708, 6.269, -9.648], [-0.03, 2.731, -9.519], [-6.353, 5.517, -9.568], [-3.729, 5.562, -9.564], [-2.469, 6.371, -9.551], [-6.458, 9.03, -9.557], [-7.744, 9.865, -9.58], [-2.526, 2.654, -9.525], [1.185, 1.91, -9.444], [-1.279, 1.799, -9.479], [-1.235, 5.438, -9.474], [-3.794, 4.563, -8.332], [-5.083, 7.254, -8.347], [-6.358, 4.547, -8.329], [-7.674, 7.201, -8.326], [-5.056, 3.672, -8.341], [-2.552, 3.624, -8.323], [-8.975, 8.086, -8.335], [-6.404, 8.105, -8.307], [-0.023, 3.621, -8.277], [-1.278, 4.506, -8.273], [2.52, 3.589, -8.287], [1.274, 4.482, -8.263], [-5.096, 6.344, -7.053], [-7.676, 6.314, -7.043], [-3.809, 5.451, -7.046], [-6.372, 5.433, -7.042], [-2.538, 6.357, -7.029], [-2.554, 2.716, -7.013], [-0.008, 2.699, -6.999], [-6.395, 9.014, -7.028], [1.26, 1.804, -7.004], [-7.674, 9.913, -7.017], [-1.277, 5.432, -7.01], [-1.287, 1.807, -6.999], [-3.82, 4.535, -5.76], [-5.097, 7.233, -5.766], [-5.093, 3.629, -5.758], [-6.376, 4.526, -5.759], [-7.666, 7.224, -5.758], [-2.557, 3.618, -5.746], [-8.95, 8.122, -5.751], [-0.005, 3.604, -5.73], [-6.385, 8.124, -5.753], [-1.275, 4.515, -5.734], [-1.284, 0.895, -5.734], [-0.009, -0.009, -5.736], [-3.835, 5.424, -4.478], [-5.114, 6.33, -4.481], [-6.391, 5.421, -4.477], [-2.555, 6.327, -4.475], [-7.67, 6.328, -4.481], [1.275, 1.805, -4.462], [-1.275, 5.424, -4.467], [-6.387, 9.029, -4.47], [-0.002, 2.704, -4.462], [-2.552, 2.713, -4.465], [-1.281, 1.806, -4.462], [-7.667, 9.93, -4.47], [-6.387, 8.13, -3.194], [-3.832, 4.517, -3.194], [-6.387, 4.517, -3.194], [-1.278, 4.517, -3.194], [-8.942, 8.13, -3.194], [-1.278, 0.903, -3.194], [-7.665, 7.227, -3.194], [-5.11, 3.613, -3.194], [-5.11, 7.227, -3.194], [-2.555, 3.613, -3.194], [-10.22, 7.227, -3.194], [0.0, 3.613, -3.194], [-7.665, 6.323, -1.916], [-2.555, 6.323, -1.916], [-5.11, 6.323, -1.916], [-2.555, 2.71, -1.916], [-7.665, 9.936, -1.916], [0.0, 2.71, -1.916], [-6.387, 9.033, -1.916], [-3.832, 5.42, -1.916], [-6.387, 5.42, -1.916], [-1.278, 5.42, -1.916], [1.278, 1.807, -1.916], [-1.278, 1.807, -1.916], [-6.387, 8.13, -0.639], [-3.832, 4.517, -0.639], [-6.387, 4.517, -0.639], [-1.278, 4.517, -0.639], [-8.942, 8.13, -0.639], [-1.278, 0.903, -0.639], [-7.665, 7.227, -0.639], [-5.11, 3.613, -0.639], [-5.11, 7.227, -0.639], [-2.555, 3.613, -0.639], [0.0, 0.0, -0.639], [0.0, 3.613, -0.639], [-7.665, 6.323, 0.639], [-2.555, 6.323, 0.639], [-5.11, 6.323, 0.639], [-2.555, 2.71, 0.639], [-7.665, 9.936, 0.639], [0.0, 2.71, 0.639], [-6.387, 9.033, 0.639], [-3.832, 5.42, 0.639], [-6.387, 5.42, 0.639], [-1.278, 5.42, 0.639], [-8.942, 9.033, 0.639], [-1.278, 1.807, 0.639], [-6.387, 8.13, 1.916], [-3.832, 4.517, 1.916], [-6.387, 4.517, 1.916], [-1.278, 4.517, 1.916], [-8.942, 8.13, 1.916], [-1.278, 0.903, 1.916], [-7.665, 7.227, 1.916], [-5.11, 3.613, 1.916], [-5.11, 7.227, 1.916], [-2.555, 3.613, 1.916], [-10.22, 7.227, 1.916], [0.0, 3.613, 1.916], [-7.665, 6.323, 3.194], [-2.555, 6.323, 3.194], [-5.11, 6.323, 3.194], [-2.555, 2.71, 3.194], [-7.665, 9.936, 3.194], [0.0, 2.71, 3.194], [-6.387, 9.033, 3.194], [-3.832, 5.42, 3.194], [-6.387, 5.42, 3.194], [-1.278, 5.42, 3.194], [1.278, 1.807, 3.194], [-1.278, 1.807, 3.194], [-1.28, 4.507, 4.467], [-6.394, 4.518, 4.464], [-3.838, 4.507, 4.46], [-5.12, 3.611, 4.463], [-5.113, 7.225, 4.469], [-6.387, 8.135, 4.472], [-8.945, 8.134, 4.477], [0.0, 3.606, 4.473], [-1.28, 0.902, 4.477], [-7.666, 7.231, 4.479], [-2.56, 3.61, 4.464], [-0.001, 0.0, 4.477], [-2.562, 6.306, 5.73], [-5.111, 6.316, 5.734], [-0.003, 2.697, 5.754], [-1.285, 5.405, 5.735], [-2.563, 2.696, 5.749], [-6.395, 5.423, 5.743], [-3.84, 5.405, 5.731], [-7.661, 9.942, 5.756], [-7.66, 6.338, 5.756], [-6.378, 9.047, 5.756], [-1.283, 1.794, 5.758], [1.284, 1.806, 5.764], [-5.118, 7.236, 7.005], [-5.125, 3.604, 6.995], [-2.576, 3.6, 7.006], [-0.016, 3.592, 7.025], [-1.294, 4.488, 7.016], [-6.392, 4.516, 7.004], [-3.846, 4.496, 6.998], [-10.211, 7.231, 7.044], [-7.647, 7.248, 7.047], [-6.381, 8.16, 7.026], [1.262, 4.496, 7.044], [-8.934, 8.142, 7.053], [-2.562, 6.283, 8.258], [-1.32, 5.386, 8.286], [-5.118, 6.316, 8.271], [-3.863, 5.427, 8.269], [-2.593, 2.651, 8.334], [-0.026, 2.678, 8.305], [-1.294, 1.771, 8.327], [-6.385, 5.424, 8.315], [-7.646, 9.963, 8.335], [-6.346, 9.084, 8.339], [-7.637, 6.358, 8.333], [1.294, 1.829, 8.346], [-5.078, 7.244, 9.472], [-5.118, 3.597, 9.472], [-2.658, 3.704, 9.444], [-6.368, 4.456, 9.515], [-1.367, 4.442, 9.572], [-0.084, 3.605, 9.558], [-6.32, 8.173, 9.548], [-7.582, 7.364, 9.565], [0.017, 0.096, 9.572], [-3.87, 4.537, 9.509], [1.219, 4.456, 9.661], [-8.922, 8.186, 9.658], [-2.27, 5.422, 11.239], [1.251, 2.813, 11.268], [-1.495, 2.264, 11.303], [-5.286, 4.821, 11.242], [-8.784, 7.051, 11.443], [-5.968, 7.615, 11.461], [-0.492, 4.129, 12.864], [-3.421, 3.456, 12.689], [-3.931, 6.428, 12.992], [-0.162, 1.104, 13.145], [-6.988, 5.795, 13.088], [-7.474, 8.876, 13.207], [-5.004, 4.456, 14.556], [-2.136, 5.167, 14.626], [-8.719, 7.056, 14.703], [-5.648, 7.578, 14.611], [-2.024, 2.396, 14.708], [0.91, 3.025, 14.698], [-3.952, 6.412, 16.126], [-3.6, 3.444, 16.557], [-7.387, 8.831, 16.235], [-6.912, 5.771, 16.059], [-0.656, 4.073, 16.6], [-0.188, 1.054, 16.308], [-5.416, 4.728, 18.011], [-2.512, 5.376, 18.055], [-8.437, 6.874, 17.894], [-5.539, 7.531, 17.915], [-1.9, 2.25, 18.056], [1.168, 2.799, 17.913], [-4.044, 6.441, 19.863], [-3.578, 3.401, 19.726], [-7.367, 8.822, 19.394], [-6.996, 5.862, 19.82], [-0.546, 4.001, 19.637], [-0.092, 0.973, 19.36], [-5.309, 4.615, 21.301], [-2.228, 5.14, 21.278], [-8.823, 7.186, 21.306], [-5.878, 7.799, 21.322], [-1.58, 2.017, 21.322], [1.274, 2.735, 21.26]]}}, {"contact_face": "(001)", "contact_strains_percent": [7.0, 0.8], "area_angstrom2": 55.4, "formula": "B90Ir24N90Ti29", "electron_barrier_eV": 3.1, "hole_barrier_eV": 2.68, "interface_energy_J_per_m2": 3.06, "rough_electron_barriers_at_the_semiconductors_upper_and_lower_faces_from_the_field_in_its_middle_eV": [3.33, 2.86], "k_mesh": [4, 4, 1], "largest_force_eV_per_angstrom": 0.229, "relaxation_settled": true, "thickest_mixed_layer_angstrom": 0.3, "contact_atoms": 53, "contact_atoms_over_3.6_angstrom_from_the_semiconductors": 34, "structure_from_the_learned_potential": {"lattice_angstrom": [[5.11, 3.613, 0.0], [-5.11, 7.227, 0.0], [-1.553, 4.177, 34.551]], "species": ["Ir", "Ir", "Ir", "Ir", "Ir", "Ir", "Ti", "Ti", "Ti", "Ti", "Ti", "N", "N", "N", "B", "N", "N", "B", "B", "B", "N", "B", "B", "N", "B", "N", "B", "N", "N", "B", "B", "N", "B", "B", "N", "N", "N", "B", "N", "B", "N", "N", "N", "B", "B", "B", "B", "B", "B", "B", "N", "N", "B", "N", "N", "B", "B", "N", "N", "B", "B", "N", "B", "B", "N", "N", "N", "B", "B", "N", "N", "N", "N", "N", "N", "N", "N", "B", "B", "B", "B", "B", "B", "N", "N", "N", "N", "N", "N", "B", "B", "B", "B", "B", "B", "N", "N", "N", "N", "N", "N", "B", "B", "B", "B", "B", "B", "N", "N", "N", "N", "N", "N", "B", "B", "B", "B", "B", "B", "N", "N", "N", "N", "N", "N", "B", "B", "B", "B", "B", "B", "N", "N", "N", "N", "N", "N", "B", "B", "B", "B", "B", "B", "N", "N", "N", "B", "B", "B", "B", "N", "N", "B", "B", "N", "N", "B", "B", "B", "B", "N", "N", "N", "B", "N", "N", "B", "B", "N", "B", "N", "N", "B", "B", "N", "N", "B", "B", "N", "B", "B", "B", "N", "B", "N", "B", "N", "N", "N", "N", "Ti", "B", "Ti", "Ti", "Ti", "Ti", "Ti", "Ir", "Ir", "Ir", "Ir", "Ir", "Ir", "Ti", "Ti", "Ti", "Ti", "Ti", "Ti", "Ir", "Ir", "Ir", "Ir", "Ir", "Ir", "Ti", "Ti", "Ti", "Ti", "Ti", "Ti", "Ir", "Ir", "Ir", "Ir", "Ir", "Ir", "Ti", "Ti", "Ti", "Ti", "Ti", "Ti"], "cartesian_positions_angstrom": [[-0.835, 1.721, -13.137], [-4.343, 6.49, -13.078], [1.745, 3.564, -13.083], [-2.597, 4.106, -13.103], [0.022, 5.961, -13.08], [-1.679, 8.332, -12.978], [-2.338, 6.054, -11.456], [2.342, 5.662, -11.458], [3.811, 3.318, -11.299], [0.291, 7.985, -11.292], [-0.09, 4.05, -11.274], [0.03, 2.669, -9.618], [-0.044, 9.881, -9.598], [2.575, 2.649, -9.576], [-1.283, 1.812, -9.564], [0.008, 6.375, -9.566], [2.552, 6.259, -9.564], [-3.802, 5.5, -9.546], [-1.246, 5.498, -9.524], [1.231, 5.456, -9.521], [-2.545, 6.336, -9.513], [-1.282, 9.101, -9.385], [1.293, 1.977, -9.37], [1.267, 0.893, -8.338], [-2.552, 3.611, -8.333], [-1.263, 4.498, -8.314], [-0.012, -0.002, -8.307], [3.829, 4.493, -8.317], [1.292, 8.13, -8.309], [-2.552, 7.231, -8.285], [0.014, 7.231, -8.287], [1.265, 4.494, -8.293], [2.554, 3.625, -8.284], [-0.001, 3.605, -8.286], [-1.281, 8.108, -8.274], [0.007, 9.939, -7.031], [2.562, 6.32, -7.036], [-1.269, 5.42, -7.008], [-2.549, 6.323, -7.012], [-3.822, 5.421, -7.012], [2.548, 2.713, -7.012], [0.006, 6.321, -7.019], [-0.003, 2.702, -7.02], [-1.281, 1.802, -7.014], [1.282, 5.421, -7.007], [1.274, 1.816, -6.981], [-1.274, 9.043, -6.982], [-2.555, 7.223, -5.733], [-2.555, 3.61, -5.747], [0.0, -0.006, -5.739], [1.273, 0.896, -5.744], [1.28, 8.129, -5.746], [0.004, 7.23, -5.74], [3.833, 4.51, -5.746], [-1.278, 4.513, -5.745], [-0.0, 3.615, -5.731], [2.55, 3.62, -5.728], [1.276, 4.518, -5.738], [-1.28, 8.129, -5.735], [-1.269, 1.802, -4.459], [-3.831, 5.418, -4.462], [0.004, 2.706, -4.469], [-1.276, 5.419, -4.46], [-1.277, 9.036, -4.455], [0.0, 6.324, -4.476], [-2.555, 6.319, -4.472], [0.001, 9.934, -4.475], [1.28, 5.423, -4.459], [1.281, 1.806, -4.456], [2.564, 6.317, -4.476], [2.554, 2.71, -4.474], [1.278, 8.13, -3.194], [1.278, 0.903, -3.194], [3.832, 4.517, -3.194], [-1.278, 4.517, -3.194], [-1.278, 8.13, -3.194], [1.278, 4.517, -3.194], [-2.555, 7.227, -3.194], [2.555, 3.613, -3.194], [0.0, 3.613, -3.194], [0.0, 7.227, -3.194], [-5.11, 7.227, -3.194], [-2.555, 3.613, -3.194], [-2.555, 6.323, -1.916], [2.555, 2.71, -1.916], [0.0, 2.71, -1.916], [0.0, 6.323, -1.916], [0.0, 9.936, -1.916], [2.555, 6.323, -1.916], [-1.278, 9.033, -1.916], [-1.278, 1.807, -1.916], [1.278, 5.42, -1.916], [-3.832, 5.42, -1.916], [1.278, 1.807, -1.916], [-1.278, 5.42, -1.916], [-1.278, 8.13, -0.639], [3.832, 4.517, -0.639], [1.278, 4.517, -0.639], [1.278, 8.13, -0.639], [1.278, 0.903, -0.639], [-1.278, 4.517, -0.639], [-5.11, 7.227, -0.639], [0.0, 3.613, -0.639], [-2.555, 3.613, -0.639], [-2.555, 7.227, -0.639], [2.555, 3.613, -0.639], [0.0, 7.227, -0.639], [0.0, 9.936, 0.639], [0.0, 2.71, 0.639], [2.555, 6.323, 0.639], [-2.555, 6.323, 0.639], [2.555, 2.71, 0.639], [0.0, 6.323, 0.639], [1.278, 1.807, 0.639], [1.278, 5.42, 0.639], [-1.278, 5.42, 0.639], [-1.278, 9.033, 0.639], [-1.278, 1.807, 0.639], [-3.832, 5.42, 0.639], [1.278, 0.903, 1.916], [1.278, 4.517, 1.916], [-1.278, 4.517, 1.916], [-1.278, 8.13, 1.916], [3.832, 4.517, 1.916], [1.278, 8.13, 1.916], [2.555, 3.613, 1.916], [-2.555, 3.613, 1.916], [0.0, 7.227, 1.916], [-5.11, 7.227, 1.916], [0.0, 3.613, 1.916], [-2.555, 7.227, 1.916], [2.555, 2.71, 3.194], [2.555, 6.323, 3.194], [0.0, 6.323, 3.194], [0.0, 9.936, 3.194], [0.0, 2.71, 3.194], [-2.555, 6.323, 3.194], [-1.278, 1.807, 3.194], [-1.278, 5.42, 3.194], [-3.832, 5.42, 3.194], [1.278, 1.807, 3.194], [1.278, 5.42, 3.194], [-1.278, 9.033, 3.194], [-1.281, 4.515, 4.467], [1.272, 4.519, 4.465], [1.278, 8.121, 4.462], [-0.004, 0.0, 4.465], [2.552, 3.617, 4.461], [-0.005, 7.228, 4.468], [-2.553, 3.607, 4.467], [-1.28, 8.127, 4.467], [1.275, 0.903, 4.472], [-2.556, 7.232, 4.466], [-0.001, 3.614, 4.463], [3.829, 4.514, 4.472], [0.008, 9.922, 5.729], [-3.83, 5.411, 5.727], [-1.274, 5.417, 5.726], [1.279, 5.426, 5.725], [1.276, 1.806, 5.732], [2.556, 2.689, 5.736], [-0.004, 6.323, 5.749], [2.556, 6.318, 5.752], [-1.27, 9.02, 5.734], [-2.554, 6.324, 5.748], [-0.005, 2.698, 5.751], [-1.285, 1.786, 5.777], [2.564, 3.622, 6.984], [-1.287, 4.488, 6.988], [-0.021, 0.01, 7.004], [1.277, 8.127, 7.009], [1.279, 4.506, 6.996], [-0.001, 3.626, 6.99], [2.544, 7.212, 7.025], [3.822, 4.47, 7.022], [-1.274, 8.116, 7.033], [-2.543, 7.223, 7.036], [0.002, 7.236, 7.043], [1.27, 0.899, 7.051], [1.28, 1.93, 8.191], [-1.27, 5.409, 8.216], [1.276, 5.468, 8.212], [0.019, 9.948, 8.234], [-3.803, 5.471, 8.234], [-0.017, 6.26, 8.287], [-1.238, 9.107, 8.266], [2.452, 6.394, 8.32], [-2.521, 6.316, 8.313], [2.558, 2.697, 8.305], [0.056, 2.814, 8.344], [3.741, 5.104, 9.118], [-0.545, 3.683, 9.418], [-2.836, 3.989, 9.987], [-2.124, 7.764, 10.01], [1.543, 3.336, 10.083], [0.241, 9.61, 10.145], [-0.099, 5.628, 10.234], [0.874, 1.01, 11.263], [1.989, 5.366, 11.723], [-0.774, 3.299, 11.532], [3.479, 2.943, 11.817], [-2.418, 5.877, 11.794], [0.128, 7.689, 11.838], [4.108, 5.024, 13.368], [0.553, 9.925, 13.317], [2.36, 7.378, 13.367], [1.311, 3.131, 13.274], [-2.137, 8.066, 13.26], [-0.226, 5.449, 13.292], [-0.692, 3.496, 15.164], [1.007, 1.08, 15.193], [-2.397, 5.91, 14.928], [1.869, 5.287, 14.928], [3.527, 2.879, 14.897], [0.109, 7.692, 14.784], [3.955, 4.955, 16.638], [0.562, 9.722, 16.605], [2.187, 7.45, 16.601], [1.476, 3.202, 16.625], [-1.89, 8.009, 16.606], [-0.268, 5.693, 16.576], [-0.688, 3.506, 18.215], [1.011, 1.084, 18.25], [-2.357, 5.922, 18.241], [1.82, 5.29, 18.22], [3.548, 2.884, 18.327], [0.127, 7.675, 18.405], [3.93, 5.031, 19.894], [0.616, 9.802, 19.866], [2.294, 7.383, 19.882], [1.392, 3.216, 19.915], [-1.988, 8.012, 19.934], [-0.247, 5.553, 19.974]]}, "structure_relaxed_in_r2scan": {"lattice_angstrom": [[5.11, 3.613, 0.0], [-5.11, 7.227, 0.0], [-1.648, 4.162, 34.52]], "species": ["Ir", "Ir", "Ir", "Ir", "Ir", "Ir", "Ti", "Ti", "Ti", "Ti", "Ti", "N", "N", "N", "B", "N", "N", "B", "B", "B", "N", "B", "B", "N", "B", "N", "B", "N", "N", "B", "B", "N", "B", "B", "N", "N", "N", "B", "N", "B", "N", "N", "N", "B", "B", "B", "B", "B", "B", "B", "N", "N", "B", "N", "N", "B", "B", "N", "N", "B", "B", "N", "B", "B", "N", "N", "N", "B", "B", "N", "N", "N", "N", "N", "N", "N", "N", "B", "B", "B", "B", "B", "B", "N", "N", "N", "N", "N", "N", "B", "B", "B", "B", "B", "B", "N", "N", "N", "N", "N", "N", "B", "B", "B", "B", "B", "B", "N", "N", "N", "N", "N", "N", "B", "B", "B", "B", "B", "B", "N", "N", "N", "N", "N", "N", "B", "B", "B", "B", "B", "B", "N", "N", "N", "N", "N", "N", "B", "B", "B", "B", "B", "B", "N", "N", "N", "B", "B", "B", "B", "N", "N", "B", "B", "N", "N", "B", "B", "B", "B", "N", "N", "N", "B", "N", "N", "B", "B", "N", "B", "N", "N", "B", "B", "N", "N", "B", "B", "N", "B", "B", "B", "N", "B", "N", "B", "N", "N", "N", "N", "Ti", "B", "Ti", "Ti", "Ti", "Ti", "Ti", "Ir", "Ir", "Ir", "Ir", "Ir", "Ir", "Ti", "Ti", "Ti", "Ti", "Ti", "Ti", "Ir", "Ir", "Ir", "Ir", "Ir", "Ir", "Ti", "Ti", "Ti", "Ti", "Ti", "Ti", "Ir", "Ir", "Ir", "Ir", "Ir", "Ir", "Ti", "Ti", "Ti", "Ti", "Ti", "Ti"], "cartesian_positions_angstrom": [[-0.784, 1.68, -13.132], [-4.259, 6.44, -13.067], [1.852, 3.568, -13.066], [-2.499, 4.074, -13.097], [0.093, 5.92, -13.065], [-1.574, 8.305, -13.014], [-2.263, 6.071, -11.461], [2.373, 5.628, -11.461], [3.874, 3.326, -11.332], [0.374, 7.916, -11.28], [-0.064, 3.986, -11.319], [0.02, 2.663, -9.616], [-0.056, 9.837, -9.622], [2.58, 2.638, -9.573], [-1.3, 1.795, -9.596], [0.006, 6.42, -9.553], [2.549, 6.278, -9.574], [-3.79, 5.48, -9.549], [-1.218, 5.492, -9.552], [1.211, 5.466, -9.555], [-2.545, 6.332, -9.527], [-1.298, 9.118, -9.329], [1.286, 1.984, -9.368], [1.265, 0.886, -8.338], [-2.55, 3.612, -8.353], [-1.261, 4.503, -8.331], [-0.017, -0.006, -8.317], [3.837, 4.495, -8.317], [1.299, 8.138, -8.3], [-2.548, 7.223, -8.308], [0.026, 7.242, -8.291], [1.268, 4.501, -8.308], [2.557, 3.64, -8.311], [-0.001, 3.615, -8.314], [-1.278, 8.105, -8.264], [0.002, 9.939, -7.025], [2.559, 6.323, -7.032], [-1.266, 5.416, -7.035], [-2.547, 6.326, -7.016], [-3.816, 5.421, -7.027], [2.549, 2.714, -7.018], [0.009, 6.325, -7.012], [-0.003, 2.701, -7.028], [-1.285, 1.806, -7.029], [1.281, 5.42, -7.027], [1.272, 1.816, -7.0], [-1.279, 9.041, -6.991], [-2.549, 7.226, -5.744], [-2.55, 3.617, -5.755], [-0.001, 0.005, -5.745], [1.278, 0.904, -5.749], [1.283, 8.136, -5.748], [0.007, 7.23, -5.743], [3.831, 4.518, -5.749], [-1.271, 4.519, -5.752], [-0.0, 3.613, -5.748], [2.552, 3.619, -5.741], [1.277, 4.518, -5.743], [-1.275, 8.138, -5.735], [-1.278, 1.807, -4.468], [-3.827, 5.419, -4.468], [0.0, 2.709, -4.472], [-1.275, 5.42, -4.469], [-1.276, 9.038, -4.46], [0.001, 6.324, -4.471], [-2.552, 6.324, -4.471], [0.005, 9.938, -4.473], [1.28, 5.424, -4.466], [1.277, 1.808, -4.464], [2.559, 6.325, -4.476], [2.553, 2.711, -4.469], [1.278, 8.13, -3.194], [1.278, 0.903, -3.194], [3.832, 4.517, -3.194], [-1.278, 4.517, -3.194], [-1.278, 8.13, -3.194], [1.278, 4.517, -3.194], [-2.555, 7.227, -3.194], [2.555, 3.613, -3.194], [0.0, 3.613, -3.194], [0.0, 7.227, -3.194], [-5.11, 7.227, -3.194], [-2.555, 3.613, -3.194], [-2.555, 6.323, -1.916], [2.555, 2.71, -1.916], [0.0, 2.71, -1.916], [0.0, 6.323, -1.916], [0.0, 9.936, -1.916], [2.555, 6.323, -1.916], [-1.278, 9.033, -1.916], [-1.278, 1.807, -1.916], [1.278, 5.42, -1.916], [-3.832, 5.42, -1.916], [1.278, 1.807, -1.916], [-1.278, 5.42, -1.916], [-1.278, 8.13, -0.639], [3.832, 4.517, -0.639], [1.278, 4.517, -0.639], [1.278, 8.13, -0.639], [1.278, 0.903, -0.639], [-1.278, 4.517, -0.639], [-5.11, 7.227, -0.639], [0.0, 3.613, -0.639], [-2.555, 3.613, -0.639], [-2.555, 7.227, -0.639], [2.555, 3.613, -0.639], [0.0, 7.227, -0.639], [0.0, 9.936, 0.639], [0.0, 2.71, 0.639], [2.555, 6.323, 0.639], [-2.555, 6.323, 0.639], [2.555, 2.71, 0.639], [0.0, 6.323, 0.639], [1.278, 1.807, 0.639], [1.278, 5.42, 0.639], [-1.278, 5.42, 0.639], [-1.278, 9.033, 0.639], [-1.278, 1.807, 0.639], [-3.832, 5.42, 0.639], [1.278, 0.903, 1.916], [1.278, 4.517, 1.916], [-1.278, 4.517, 1.916], [-1.278, 8.13, 1.916], [3.832, 4.517, 1.916], [1.278, 8.13, 1.916], [2.555, 3.613, 1.916], [-2.555, 3.613, 1.916], [0.0, 7.227, 1.916], [-5.11, 7.227, 1.916], [0.0, 3.613, 1.916], [-2.555, 7.227, 1.916], [2.555, 2.71, 3.194], [2.555, 6.323, 3.194], [0.0, 6.323, 3.194], [0.0, 9.936, 3.194], [0.0, 2.71, 3.194], [-2.555, 6.323, 3.194], [-1.278, 1.807, 3.194], [-1.278, 5.42, 3.194], [-3.832, 5.42, 3.194], [1.278, 1.807, 3.194], [1.278, 5.42, 3.194], [-1.278, 9.033, 3.194], [-1.282, 4.52, 4.465], [1.271, 4.513, 4.468], [1.28, 8.133, 4.471], [-0.004, 0.001, 4.469], [2.557, 3.615, 4.468], [0.004, 7.228, 4.475], [-2.557, 3.611, 4.473], [-1.275, 8.129, 4.471], [1.276, 0.904, 4.469], [-2.555, 7.227, 4.473], [-0.01, 3.611, 4.468], [3.83, 4.519, 4.473], [0.01, 9.942, 5.736], [-3.833, 5.427, 5.747], [-1.279, 5.429, 5.734], [1.273, 5.431, 5.734], [1.276, 1.814, 5.732], [2.55, 2.7, 5.739], [-0.002, 6.331, 5.755], [2.548, 6.319, 5.75], [-1.266, 9.039, 5.745], [-2.553, 6.332, 5.746], [-0.004, 2.702, 5.75], [-1.291, 1.798, 5.784], [2.561, 3.628, 6.999], [-1.285, 4.498, 6.989], [-0.015, 0.022, 7.023], [1.279, 8.138, 7.027], [1.274, 4.512, 7.01], [-0.008, 3.626, 6.989], [2.548, 7.217, 7.032], [3.82, 4.475, 7.023], [-1.269, 8.14, 7.035], [-2.535, 7.238, 7.04], [-0.0, 7.247, 7.064], [1.271, 0.922, 7.047], [1.278, 1.919, 8.191], [-1.268, 5.406, 8.227], [1.264, 5.482, 8.223], [0.003, 9.963, 8.254], [-3.784, 5.475, 8.264], [-0.023, 6.275, 8.3], [-1.23, 9.099, 8.286], [2.441, 6.386, 8.32], [-2.518, 6.342, 8.296], [2.562, 2.698, 8.326], [0.047, 2.791, 8.331], [3.755, 5.073, 9.11], [-0.522, 3.718, 9.361], [-2.89, 3.903, 10.022], [-2.091, 7.732, 9.972], [1.551, 3.275, 10.114], [0.26, 9.609, 10.168], [-0.138, 5.616, 10.269], [0.9, 0.999, 11.347], [1.946, 5.308, 11.69], [-0.77, 3.319, 11.497], [3.476, 2.884, 11.786], [-2.432, 5.844, 11.785], [0.121, 7.672, 11.827], [4.119, 5.037, 13.315], [0.567, 9.902, 13.343], [2.394, 7.374, 13.373], [1.274, 3.089, 13.316], [-2.137, 8.004, 13.308], [-0.289, 5.444, 13.347], [-0.7, 3.475, 15.204], [0.982, 1.07, 15.175], [-2.414, 5.884, 15.029], [1.87, 5.254, 14.719], [3.515, 2.877, 14.781], [0.123, 7.687, 14.752], [3.848, 4.896, 16.616], [0.462, 9.71, 16.592], [2.164, 7.308, 16.586], [1.529, 3.242, 16.626], [-1.882, 8.056, 16.596], [-0.166, 5.654, 16.586], [-0.71, 3.465, 18.218], [0.993, 1.048, 18.218], [-2.393, 5.865, 18.134], [1.82, 5.244, 18.444], [3.542, 2.83, 18.463], [0.129, 7.631, 18.44], [3.955, 4.978, 19.894], [0.614, 9.764, 19.834], [2.297, 7.383, 19.849], [1.363, 3.13, 19.899], [-2.008, 7.931, 19.884], [-0.294, 5.537, 20.001]]}}], "notes_on_the_results": {"notes": ["the search could add or remove atoms at the chemical potentials given, as if from a reservoir, and the interface energy includes what that gained; had the two crystals been their only source, with pure elements left over, the same cells would give 3.62 J/m², or less if those elements reacted in turn"]}, "run_times": ["structure search with the learned potential PET-MAD, 6 runs (124 to 246 atoms): 536 to 1,683 s each on 16 vCPUs (AMD EPYC, Intel Xeon).", "r²SCAN relaxation in our DFT code, 2 runs (233 to 246 atoms): 796 to 808 s each on 16 vCPUs (Intel Xeon).", "r²SCAN single point in our DFT code (246 atoms): 1,744 s on 16 vCPUs (Intel Xeon).", "r²SCAN single point in our DFT code (233 atoms): 448 s on 16 vCPUs (Intel Xeon)."]}